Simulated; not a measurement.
{"material": "PdGa₅ on AlGaAs₂(110)", "family": "metallic compounds on III–V and II–VI semiconductors", "design": {"semiconductor": "AlGaAs2", "face": "(110)", "contact": "PdGa5"}, "name": "PdGa₅ on AlGaAs₂(110)", "semiconductor": "AlGaAs2", "semiconductor_face": "(110)", "contact": "PdGa5", "contact_structure": "relaxed from COD 1522867", "contact_space_group": "I4/mcm", "spin": "none, so any magnetic order is left out", "terminating_element": null, "segregated_element": null, "method": "Periodic cells of alternating semiconductor and contact, each with two interfaces and its own orientation of the contact, which takes the strain. The learned potential PET-MAD chose each cell's endings and arrangement. Our DFT code then relaxed all but the semiconductor's middle in r²SCAN (PAW, 480 eV). A barrier joins r²SCAN's Fermi level to the bulk's HSE06 band edges through the electrostatic potential in that middle, with spin–orbit coupling in the valence edge. It and the interface energy are means of the cell's two interfaces. The interface energy is against the bulk semiconductor and the strained contact, whose strain energy is the learned potential's, at the chemical potentials given, which are in the middle of any range that is left free, and against the pure element for any added atoms. That with no reservoir has each cell at the potentials that favour it least, of those that the two crystals allow with the difference between the two mixed elements held as given. A relaxation has settled once its forces are under 0.12 eV/Å and the next step promises under 0.03 eV, or once they are under 0.35 eV/Å and two steps have gained under 0.03 eV.", "check_against_measurements": {"summary": "This method failed its comparison with measurements on such contacts. Against 47 published barriers of cleanly laid contacts on III–V crystals, nearly all pure metals and two on an antimony-covered face, it was 0.30 eV off (root mean square), and 0.19 eV too low on average. The difference between two contacts on one crystal was 0.22 eV off, which is worse than the 0.17 eV of predicting none, though the difference between two semiconductors under one metal did beat that. These compounds, the ordered alloys and interface energies are unchecked. So these values are this method's, and aren't known to be a real contact's.", "properties": {}}, "notes": ["arsenic's chemical potential is against its layers as r²SCAN relaxed them, which lie much further apart than in grey arsenic", "every interface is clean and at 0 K; the search lets the outer 3 to 4 Å of each crystal mix, which for a reactive metal can take up most or all of the contact, as that may be only 11 Å thick", "the search is short and can miss the lowest arrangement, and the barriers have no image lowering or band bending", "the k-mesh is shifted to leave out the zone's centre, so states at a band's very edge aren't sampled; a negative barrier means that the Fermi level lies in the band, and its size is rough", "VASP supplied the band edges' small steps from the k-mesh to the true extrema, and the spin–orbit shift", "the two mixed elements' chemical potentials differ as the energies of formation of AlAs and GaAs do, or as nearly as the contact allows", "AlGaAs₂ is an ordered crystal, which stands for the alloy with equal parts", "a parent compound's calculated gap is 0.2 to 0.4 eV too narrow, so this crystal's is probably narrower than the real alloy's"], "electron_barrier_eV": 1.13, "hole_barrier_eV": 0.61, "hse06_band_gap_eV": 1.74, "interface_energy_J_per_m2": 0.62, "interface_energy_with_no_reservoir_J_per_m2": 0.85, "values_are": "means over the cells", "cells_without_a_result": 0, "barrier_standard_error_eV": 0.1, "barrier_standard_error_is": "from the 0.14 eV by which such a contact's cells usually scatter", "chemical_potentials_against_the_elements_eV": {"Al": -0.48, "Ga": -0.13, "As": -0.76, "Pd": -0.66}, "cells": [{"contact_face": "(101)", "contact_strains_percent": [3.3, -3.5], "area_angstrom2": 113.8, "formula": "Al35As75Ga105Pd18", "electron_barrier_eV": 1.08, "hole_barrier_eV": 0.66, "interface_energy_J_per_m2": 0.65, "k_mesh": [4, 2, 1], "largest_force_eV_per_angstrom": 0.054, "relaxation_settled": true, "thickest_mixed_layer_angstrom": 0.0, "contact_atoms": 83, "contact_atoms_over_3.6_angstrom_from_the_semiconductors": 55, "structure_from_the_learned_potential": {"lattice_angstrom": [[4.015, 5.667, 0.0], [-12.044, 11.333, 0.0], [-0.803, -2.797, 42.925]], "species": ["Ga", "Ga", "Ga", "Pd", "Ga", "Ga", "Pd", "Ga", "Pd", "Ga", "Ga", "Ga", "Ga", "Ga", "Ga", "Ga", "Ga", "Pd", "Ga", "Pd", "Pd", "Pd", "Ga", "Ga", "Ga", "Ga", "Ga", "Ga", "Pd", "Ga", "As", "As", "Ga", "Ga", "As", "As", "As", "Ga", "Ga", "As", "Al", "Al", "As", "Al", "Al", "As", "Al", "As", "As", "As", "As", "As", "As", "As", "Ga", "Ga", "Ga", "Ga", "Ga", "Al", "Al", "Al", "Al", "Al", "As", "As", "As", "As", "As", "Ga", "As", "Ga", "As", "Ga", "As", "Ga", "As", "Ga", "As", "Al", "Al", "Al", "Al", "Al", "As", "As", "As", "As", "As", "Ga", "As", "Ga", "As", "Ga", "As", "Ga", "As", "Ga", "As", "Al", "Al", "Al", "Al", "Al", "As", "As", "As", "As", "As", "Ga", "As", "Ga", "As", "Ga", "As", "Ga", "As", "Ga", "As", "Al", "Al", "Al", "Al", "Al", "As", "As", "As", "As", "As", "Ga", "As", "Ga", "As", "Ga", "As", "Ga", "As", "Ga", "As", "As", "As", "As", "As", "As", "Al", "Al", "Al", "Al", "Al", "Ga", "Ga", "Ga", "Ga", "Ga", "As", "As", "As", "As", "As", "As", "Al", "As", "Al", "As", "Al", "As", "Al", "As", "Al", "As", "As", "Ga", "Ga", "As", "Ga", "As", "Ga", "Ga", "As", "Ga", "Ga", "Ga", "Ga", "Ga", "Ga", "Ga", "Ga", "Pd", "Ga", "Pd", "Pd", "Ga", "Ga", "Ga", "Ga", "Ga", "Pd", "Ga", "Ga", "Ga", "Ga", "Pd", "Pd", "Pd", "Ga", "Ga", "Ga", "Ga", "Ga", "Ga", "Ga", "Ga", "Ga", "Ga", "Ga", "Ga", "Ga", "Ga", "Pd", "Pd", "Pd", "Ga", "Ga", "Ga", "Ga", "Ga", "Ga", "Ga", "Ga", "Ga", "Ga", "Ga", "Ga"], "cartesian_positions_angstrom": [[-4.205, 4.318, -19.223], [2.371, 4.017, -19.382], [-6.773, 10.043, -19.025], [-9.0, 11.262, -19.156], [-5.594, 14.252, -18.948], [-2.74, 8.68, -18.808], [0.342, 5.611, -18.828], [-0.108, 2.807, -18.768], [-2.33, 11.413, -18.745], [-11.016, 11.538, -17.677], [-0.312, 7.712, -17.505], [-4.999, 11.391, -17.495], [-4.643, 6.997, -17.349], [-7.26, 7.923, -17.448], [-7.999, 13.017, -17.543], [-2.037, 5.594, -17.396], [2.362, 5.477, -17.209], [-4.29, 4.548, -16.647], [-8.827, 10.373, -16.676], [-5.781, 13.624, -16.541], [-0.321, 1.879, -16.482], [-2.587, 7.987, -16.421], [0.065, 4.443, -16.254], [-9.943, 14.087, -16.142], [-2.717, 10.524, -16.148], [-2.404, 3.105, -15.985], [-4.993, 9.202, -15.832], [-7.552, 15.336, -15.856], [-7.362, 9.041, -15.183], [-4.014, 5.602, -14.298], [-5.973, 12.789, -14.182], [-2.049, 7.113, -14.133], [-7.926, 11.3, -14.108], [-0.018, 5.746, -14.108], [-9.929, 12.769, -14.012], [-5.999, 7.206, -14.0], [2.069, 7.138, -14.075], [-7.922, 16.974, -13.993], [-3.98, 11.375, -13.974], [-4.049, 4.246, -12.162], [-2.014, 8.466, -12.093], [-6.012, 14.148, -12.096], [0.033, 4.286, -12.101], [-10.016, 14.195, -12.012], [-1.994, 2.904, -12.058], [-8.034, 9.909, -12.052], [-6.024, 8.519, -11.957], [-4.002, 9.899, -12.016], [-8.008, 15.586, -11.973], [-2.008, 7.075, -10.064], [-6.016, 12.752, -10.065], [2.017, 7.122, -10.06], [-10.036, 12.774, -10.019], [-6.009, 7.072, -9.999], [-4.012, 5.635, -10.099], [0.015, 5.682, -10.057], [-8.035, 11.345, -10.03], [-4.004, 11.332, -10.017], [-8.026, 17.026, -9.991], [-2.005, 8.486, -8.045], [-6.018, 14.159, -8.043], [-2.006, 2.839, -8.032], [-10.04, 14.18, -8.015], [-6.019, 8.501, -8.017], [-4.014, 4.24, -8.053], [0.001, 4.256, -8.041], [-8.03, 9.908, -8.032], [-4.011, 9.903, -8.02], [-8.025, 15.575, -8.014], [-8.029, 11.333, -6.022], [-6.022, 12.756, -6.022], [-4.015, 5.667, -6.022], [-2.007, 7.089, -6.022], [-4.015, 11.333, -6.022], [-6.022, 7.089, -6.022], [4.015, 5.667, -6.022], [-10.037, 12.756, -6.022], [0.0, 5.667, -6.022], [2.007, 7.089, -6.022], [-6.022, 14.167, -4.015], [-2.007, 8.5, -4.015], [-6.022, 8.5, -4.015], [2.007, 2.833, -4.015], [-2.007, 2.833, -4.015], [-8.029, 9.911, -4.015], [-4.015, 4.245, -4.015], [-4.015, 9.911, -4.015], [-8.029, 15.578, -4.015], [0.0, 4.245, -4.015], [-8.029, 11.333, -2.007], [-6.022, 12.756, -2.007], [-4.015, 5.667, -2.007], [-2.007, 7.089, -2.007], [-4.015, 11.333, -2.007], [-6.022, 7.089, -2.007], [4.015, 5.667, -2.007], [-10.037, 12.756, -2.007], [0.0, 5.667, -2.007], [2.007, 7.089, -2.007], [-6.022, 14.167, 0.0], [-2.007, 8.5, 0.0], [-6.022, 8.5, 0.0], [2.007, 2.833, 0.0], [-2.007, 2.833, 0.0], [-8.029, 9.911, 0.0], [-4.015, 4.245, 0.0], [-4.015, 9.911, 0.0], [-8.029, 15.578, 0.0], [0.0, 4.245, 0.0], [-8.029, 11.333, 2.007], [-6.022, 12.756, 2.007], [-4.015, 5.667, 2.007], [-2.007, 7.089, 2.007], [-4.015, 11.333, 2.007], [-6.022, 7.089, 2.007], [4.015, 5.667, 2.007], [-10.037, 12.756, 2.007], [0.0, 5.667, 2.007], [2.007, 7.089, 2.007], [-6.022, 14.167, 4.015], [-2.007, 8.5, 4.015], [-6.022, 8.5, 4.015], [2.007, 2.833, 4.015], [-2.007, 2.833, 4.015], [-8.029, 9.911, 4.015], [-4.015, 4.245, 4.015], [-4.015, 9.911, 4.015], [-8.029, 15.578, 4.015], [0.0, 4.245, 4.015], [-8.029, 11.333, 6.022], [-6.022, 12.756, 6.022], [-4.015, 5.667, 6.022], [-2.007, 7.089, 6.022], [-4.015, 11.333, 6.022], [-6.022, 7.089, 6.022], [4.015, 5.667, 6.022], [-10.037, 12.756, 6.022], [0.0, 5.667, 6.022], [2.007, 7.089, 6.022], [-0.003, 4.217, 8.008], [-8.027, 15.565, 8.024], [-4.031, 4.249, 8.033], [-4.024, 9.914, 8.048], [-8.023, 9.926, 8.058], [-2.025, 2.836, 8.008], [-2.021, 8.506, 8.009], [-6.009, 14.176, 8.018], [-6.03, 8.495, 8.048], [-10.032, 14.146, 8.053], [-0.01, 5.638, 9.999], [-8.024, 16.995, 10.02], [-4.037, 5.676, 10.039], [-4.031, 11.337, 10.066], [-8.011, 11.348, 10.088], [1.996, 7.054, 9.98], [-2.02, 7.072, 9.992], [-6.006, 12.78, 10.029], [-6.042, 7.105, 10.092], [-10.031, 12.757, 10.1], [-0.02, 4.188, 11.996], [-2.07, 8.554, 11.927], [-4.02, 4.193, 12.015], [-2.021, 2.792, 11.96], [-8.012, 15.552, 12.017], [-5.973, 14.241, 11.987], [-4.066, 9.943, 12.104], [-6.05, 8.519, 12.123], [-8.009, 10.008, 12.175], [-10.027, 14.142, 12.147], [2.052, 6.915, 13.858], [-2.108, 7.087, 13.86], [-0.07, 5.664, 13.939], [-7.929, 16.918, 14.024], [-6.027, 6.936, 14.065], [-4.004, 5.464, 14.121], [-6.022, 12.941, 14.025], [-4.17, 11.286, 14.229], [-7.968, 11.437, 14.288], [-10.053, 12.841, 14.278], [-2.371, 8.704, 15.727], [-0.759, 4.468, 16.02], [-6.809, 9.75, 15.955], [-5.428, 14.273, 16.027], [2.004, 7.802, 16.1], [-3.833, 3.955, 16.203], [-4.814, 7.677, 16.246], [1.113, 2.68, 16.459], [-4.336, 10.119, 16.436], [-7.932, 16.037, 16.358], [-7.211, 7.173, 16.477], [-0.584, 7.066, 16.574], [-2.85, 6.343, 17.381], [-1.995, 10.824, 17.417], [1.226, 5.504, 17.435], [-8.756, 10.925, 17.206], [-5.386, 12.167, 17.64], [-0.528, 1.055, 17.86], [-1.508, 3.441, 18.508], [-6.816, 14.358, 18.286], [-9.987, 12.737, 18.511], [-4.169, 8.935, 18.729], [-6.566, 10.166, 18.636], [-9.217, 15.192, 18.393], [-3.925, 4.556, 18.792], [-7.182, 7.653, 18.961], [-0.424, 7.71, 18.945], [-8.961, 9.923, 19.743], [0.545, 4.414, 19.878], [-2.169, 10.053, 20.077], [-11.666, 11.013, 19.894], [-2.124, 5.565, 20.189], [-4.785, 11.159, 20.191], [-7.288, 12.395, 19.945], [2.143, 6.907, 20.123], [-4.545, 6.824, 20.091], [-9.272, 14.741, 20.981], [0.244, 9.277, 21.289], [-6.505, 9.253, 21.178], [-9.635, 12.102, 21.069], [-0.128, 6.573, 21.296], [-2.792, 12.223, 21.383], [-5.191, 13.497, 21.376], [0.135, 2.25, 21.466], [-2.547, 7.92, 21.578], [-7.223, 15.922, 22.481], [-1.668, 4.691, 22.688], [-4.389, 10.442, 22.739], [-7.944, 13.179, 22.723], [1.56, 7.528, 22.917], [-5.096, 7.65, 22.881], [-8.402, 10.321, 22.583], [1.099, 4.638, 22.753], [-1.581, 10.387, 22.81]]}, "structure_relaxed_in_r2scan": {"lattice_angstrom": [[4.015, 5.667, 0.0], [-12.044, 11.333, 0.0], [-0.694, -2.808, 42.962]], "species": ["Ga", "Ga", "Ga", "Pd", "Ga", "Ga", "Pd", "Ga", "Pd", "Ga", "Ga", "Ga", "Ga", "Ga", "Ga", "Ga", "Ga", "Pd", "Ga", "Pd", "Pd", "Pd", "Ga", "Ga", "Ga", "Ga", "Ga", "Ga", "Pd", "Ga", "As", "As", "Ga", "Ga", "As", "As", "As", "Ga", "Ga", "As", "Al", "Al", "As", "Al", "Al", "As", "Al", "As", "As", "As", "As", "As", "As", "As", "Ga", "Ga", "Ga", "Ga", "Ga", "Al", "Al", "Al", "Al", "Al", "As", "As", "As", "As", "As", "Ga", "As", "Ga", "As", "Ga", "As", "Ga", "As", "Ga", "As", "Al", "Al", "Al", "Al", "Al", "As", "As", "As", "As", "As", "Ga", "As", "Ga", "As", "Ga", "As", "Ga", "As", "Ga", "As", "Al", "Al", "Al", "Al", "Al", "As", "As", "As", "As", "As", "Ga", "As", "Ga", "As", "Ga", "As", "Ga", "As", "Ga", "As", "Al", "Al", "Al", "Al", "Al", "As", "As", "As", "As", "As", "Ga", "As", "Ga", "As", "Ga", "As", "Ga", "As", "Ga", "As", "As", "As", "As", "As", "As", "Al", "Al", "Al", "Al", "Al", "Ga", "Ga", "Ga", "Ga", "Ga", "As", "As", "As", "As", "As", "As", "Al", "As", "Al", "As", "Al", "As", "Al", "As", "Al", "As", "As", "Ga", "Ga", "As", "Ga", "As", "Ga", "Ga", "As", "Ga", "Ga", "Ga", "Ga", "Ga", "Ga", "Ga", "Ga", "Pd", "Ga", "Pd", "Pd", "Ga", "Ga", "Ga", "Ga", "Ga", "Pd", "Ga", "Ga", "Ga", "Ga", "Pd", "Pd", "Pd", "Ga", "Ga", "Ga", "Ga", "Ga", "Ga", "Ga", "Ga", "Ga", "Ga", "Ga", "Ga", "Ga", "Ga", "Pd", "Pd", "Pd", "Ga", "Ga", "Ga", "Ga", "Ga", "Ga", "Ga", "Ga", "Ga", "Ga", "Ga", "Ga"], "cartesian_positions_angstrom": [[-4.261, 4.311, -19.234], [2.374, 4.006, -19.364], [-6.858, 10.026, -19.081], [-9.067, 11.248, -19.154], [-5.657, 14.192, -19.014], [-2.817, 8.625, -18.823], [0.283, 5.565, -18.838], [-0.155, 2.763, -18.763], [-2.406, 11.351, -18.789], [-11.184, 11.424, -17.824], [-0.354, 7.714, -17.545], [-5.075, 11.312, -17.443], [-4.625, 6.936, -17.469], [-7.343, 7.839, -17.508], [-8.036, 12.994, -17.569], [-2.035, 5.577, -17.261], [2.29, 5.408, -17.18], [-4.301, 4.52, -16.66], [-8.851, 10.373, -16.707], [-5.828, 13.62, -16.566], [-0.343, 1.792, -16.472], [-2.602, 7.96, -16.409], [0.048, 4.345, -16.248], [-9.969, 14.012, -16.11], [-2.74, 10.468, -16.048], [-2.451, 3.019, -15.99], [-5.102, 9.076, -16.006], [-7.604, 15.294, -15.852], [-7.437, 8.989, -15.232], [-4.023, 5.583, -14.29], [-5.915, 12.807, -14.173], [-2.06, 7.084, -14.114], [-7.857, 11.26, -14.121], [-0.037, 5.712, -14.134], [-9.889, 12.721, -13.975], [-5.886, 7.328, -13.952], [2.063, 7.113, -14.065], [-7.917, 16.951, -14.004], [-3.85, 11.505, -13.984], [-4.04, 4.253, -12.137], [-2.004, 8.475, -12.091], [-5.986, 14.164, -12.089], [0.049, 4.283, -12.099], [-9.993, 14.192, -12.007], [-1.98, 2.904, -12.057], [-8.008, 9.93, -12.017], [-5.953, 8.611, -11.914], [-3.934, 9.991, -12.028], [-7.99, 15.598, -11.963], [-1.998, 7.082, -10.067], [-6.001, 12.769, -10.058], [2.023, 7.122, -10.06], [-10.024, 12.78, -10.006], [-5.969, 7.11, -9.99], [-3.998, 5.647, -10.088], [0.021, 5.684, -10.066], [-8.021, 11.362, -10.019], [-3.972, 11.378, -10.016], [-8.015, 17.035, -9.989], [-1.997, 8.49, -8.044], [-6.012, 14.17, -8.036], [-2.003, 2.843, -8.031], [-10.035, 14.188, -8.009], [-5.998, 8.52, -8.002], [-4.01, 4.25, -8.049], [0.005, 4.266, -8.044], [-8.018, 9.92, -8.027], [-3.992, 9.928, -8.028], [-8.02, 15.588, -8.013], [-8.029, 11.333, -6.022], [-6.022, 12.756, -6.022], [-4.015, 5.667, -6.022], [-2.007, 7.089, -6.022], [-4.015, 11.333, -6.022], [-6.022, 7.089, -6.022], [4.015, 5.667, -6.022], [-10.037, 12.756, -6.022], [0.0, 5.667, -6.022], [2.007, 7.089, -6.022], [-6.022, 14.167, -4.015], [-2.007, 8.5, -4.015], [-6.022, 8.5, -4.015], [2.007, 2.833, -4.015], [-2.007, 2.833, -4.015], [-8.029, 9.911, -4.015], [-4.015, 4.245, -4.015], [-4.015, 9.911, -4.015], [-8.029, 15.578, -4.015], [0.0, 4.245, -4.015], [-8.029, 11.333, -2.007], [-6.022, 12.756, -2.007], [-4.015, 5.667, -2.007], [-2.007, 7.089, -2.007], [-4.015, 11.333, -2.007], [-6.022, 7.089, -2.007], [4.015, 5.667, -2.007], [-10.037, 12.756, -2.007], [0.0, 5.667, -2.007], [2.007, 7.089, -2.007], [-6.022, 14.167, 0.0], [-2.007, 8.5, 0.0], [-6.022, 8.5, 0.0], [2.007, 2.833, 0.0], [-2.007, 2.833, 0.0], [-8.029, 9.911, 0.0], [-4.015, 4.245, 0.0], [-4.015, 9.911, 0.0], [-8.029, 15.578, 0.0], [0.0, 4.245, 0.0], [-8.029, 11.333, 2.007], [-6.022, 12.756, 2.007], [-4.015, 5.667, 2.007], [-2.007, 7.089, 2.007], [-4.015, 11.333, 2.007], [-6.022, 7.089, 2.007], [4.015, 5.667, 2.007], [-10.037, 12.756, 2.007], [0.0, 5.667, 2.007], [2.007, 7.089, 2.007], [-6.022, 14.167, 4.015], [-2.007, 8.5, 4.015], [-6.022, 8.5, 4.015], [2.007, 2.833, 4.015], [-2.007, 2.833, 4.015], [-8.029, 9.911, 4.015], [-4.015, 4.245, 4.015], [-4.015, 9.911, 4.015], [-8.029, 15.578, 4.015], [0.0, 4.245, 4.015], [-8.029, 11.333, 6.022], [-6.022, 12.756, 6.022], [-4.015, 5.667, 6.022], [-2.007, 7.089, 6.022], [-4.015, 11.333, 6.022], [-6.022, 7.089, 6.022], [4.015, 5.667, 6.022], [-10.037, 12.756, 6.022], [0.0, 5.667, 6.022], [2.007, 7.089, 6.022], [-0.003, 4.231, 8.01], [-8.031, 15.585, 8.025], [-4.032, 4.26, 8.028], [-4.026, 9.925, 8.04], [-8.026, 9.942, 8.056], [-2.025, 2.844, 8.008], [-2.022, 8.514, 7.999], [-6.016, 14.191, 8.009], [-6.033, 8.502, 8.05], [-10.034, 14.156, 8.054], [-0.004, 5.654, 10.002], [-8.028, 17.012, 10.024], [-4.04, 5.688, 10.034], [-4.043, 11.362, 10.044], [-8.02, 11.37, 10.081], [2.0, 7.072, 9.981], [-2.018, 7.076, 9.968], [-6.016, 12.799, 10.011], [-6.046, 7.116, 10.096], [-10.04, 12.777, 10.106], [-0.025, 4.228, 12.001], [-2.088, 8.575, 11.882], [-4.031, 4.204, 11.991], [-2.017, 2.816, 11.962], [-8.024, 15.573, 12.004], [-5.987, 14.262, 11.971], [-4.079, 9.97, 12.062], [-6.059, 8.534, 12.132], [-8.019, 10.031, 12.154], [-10.038, 14.165, 12.164], [2.058, 6.917, 13.826], [-2.166, 7.121, 13.8], [-0.118, 5.744, 13.931], [-7.92, 16.911, 14.045], [-6.052, 6.937, 14.078], [-4.017, 5.469, 14.104], [-6.014, 12.935, 13.984], [-4.183, 11.262, 14.204], [-7.967, 11.442, 14.267], [-10.055, 12.869, 14.304], [-2.357, 8.661, 15.743], [-0.746, 4.526, 16.015], [-6.84, 9.799, 15.973], [-5.427, 14.245, 15.994], [1.98, 7.832, 16.053], [-3.834, 4.004, 16.218], [-4.836, 7.704, 16.228], [1.068, 2.68, 16.467], [-4.328, 10.123, 16.426], [-7.953, 16.025, 16.379], [-7.23, 7.2, 16.551], [-0.53, 7.096, 16.642], [-2.833, 6.384, 17.4], [-2.039, 10.822, 17.483], [1.161, 5.493, 17.511], [-8.854, 10.856, 17.277], [-5.461, 12.155, 17.596], [-0.593, 1.061, 17.861], [-1.502, 3.449, 18.48], [-6.899, 14.329, 18.199], [-9.983, 12.76, 18.502], [-4.163, 8.926, 18.727], [-6.542, 10.12, 18.677], [-9.283, 15.221, 18.456], [-3.874, 4.56, 18.813], [-7.174, 7.642, 19.004], [-0.584, 7.756, 19.027], [-8.94, 9.793, 19.792], [0.521, 4.299, 19.973], [-2.121, 9.964, 20.084], [-11.561, 10.959, 19.779], [-2.088, 5.58, 20.202], [-4.78, 11.164, 20.182], [-7.324, 12.353, 19.868], [2.128, 6.878, 20.084], [-4.507, 6.814, 20.108], [-9.24, 14.734, 21.018], [0.337, 9.272, 21.35], [-6.404, 9.226, 21.26], [-9.644, 12.063, 21.092], [-0.088, 6.511, 21.345], [-2.774, 12.162, 21.346], [-5.241, 13.448, 21.386], [0.157, 2.172, 21.491], [-2.543, 7.888, 21.586], [-7.213, 15.927, 22.465], [-1.616, 4.661, 22.72], [-4.328, 10.397, 22.712], [-7.84, 13.123, 22.64], [1.623, 7.453, 22.957], [-5.095, 7.56, 22.929], [-8.359, 10.266, 22.59], [1.163, 4.57, 22.843], [-1.521, 10.319, 22.789]]}}, {"contact_face": "(110)", "contact_strains_percent": [5.7, -4.5], "area_angstrom2": 91.0, "formula": "Al28As60Ga104Pd18", "electron_barrier_eV": 1.18, "hole_barrier_eV": 0.56, "interface_energy_J_per_m2": 0.59, "k_mesh": [4, 2, 1], "largest_force_eV_per_angstrom": 0.053, "relaxation_settled": true, "thickest_mixed_layer_angstrom": 0.0, "contact_atoms": 90, "contact_atoms_over_3.6_angstrom_from_the_semiconductors": 70, "structure_from_the_learned_potential": {"lattice_angstrom": [[4.015, 5.667, 0.0], [-12.044, 5.667, 0.0], [5.909, -2.722, 47.646]], "species": ["Ga", "Ga", "Ga", "Ga", "Ga", "Ga", "Ga", "Ga", "Ga", "Ga", "Ga", "Ga", "Pd", "Pd", "Pd", "Pd", "Ga", "Ga", "Ga", "Ga", "Ga", "Ga", "Ga", "Ga", "Pd", "As", "Ga", "Ga", "As", "As", "As", "Ga", "Ga", "Al", "Al", "As", "As", "As", "Al", "Al", "As", "As", "As", "As", "As", "Ga", "Ga", "Ga", "Ga", "Al", "Al", "Al", "Al", "As", "As", "As", "As", "Ga", "As", "Ga", "As", "Ga", "As", "Ga", "As", "Al", "Al", "Al", "Al", "As", "As", "As", "As", "Ga", "As", "Ga", "As", "Ga", "As", "Ga", "As", "Al", "Al", "Al", "Al", "As", "As", "As", "As", "Ga", "As", "Ga", "As", "Ga", "As", "Ga", "As", "Al", "Al", "Al", "Al", "As", "As", "As", "As", "Ga", "As", "Ga", "As", "Ga", "As", "Ga", "As", "As", "As", "As", "As", "Al", "Al", "Al", "Al", "Ga", "Ga", "Ga", "Ga", "As", "As", "As", "As", "As", "Al", "As", "As", "Al", "Al", "As", "Al", "As", "Ga", "As", "Ga", "Ga", "Ga", "As", "As", "Pd", "Ga", "Ga", "Ga", "Ga", "Ga", "Ga", "Ga", "Ga", "Pd", "Pd", "Pd", "Pd", "Ga", "Ga", "Ga", "Ga", "Ga", "Ga", "Ga", "Ga", "Ga", "Ga", "Ga", "Ga", "Ga", "Ga", "Ga", "Ga", "Pd", "Pd", "Ga", "Ga", "Ga", "Ga", "Pd", "Pd", "Ga", "Ga", "Ga", "Ga", "Ga", "Ga", "Ga", "Ga", "Ga", "Ga", "Ga", "Ga", "Ga", "Ga", "Ga", "Ga", "Pd", "Pd", "Ga", "Ga", "Ga", "Ga", "Pd", "Pd", "Ga", "Ga", "Ga", "Ga"], "cartesian_positions_angstrom": [[-1.619, 2.861, -19.376], [-4.451, 3.814, -19.364], [0.932, 3.584, -19.328], [-3.014, 8.747, -19.387], [-5.011, 6.389, -19.41], [-7.66, 5.656, -19.403], [2.955, 5.902, -19.305], [-10.537, 6.67, -19.361], [-5.635, 9.46, -18.33], [-8.429, 8.549, -17.768], [-2.344, 5.82, -17.916], [0.234, 6.647, -17.863], [-4.052, 7.647, -17.344], [1.888, 4.75, -17.278], [-2.996, 3.38, -17.278], [-9.183, 6.093, -17.276], [-6.575, 6.62, -17.024], [-1.615, 8.223, -16.419], [-7.673, 11.049, -16.596], [-1.419, 1.662, -16.352], [1.342, 2.368, -16.281], [-0.59, 4.298, -16.313], [-4.616, 5.047, -16.32], [-7.752, 4.197, -16.026], [-6.361, 8.964, -16.05], [-1.919, 7.159, -14.127], [-0.083, 5.505, -14.125], [-7.964, 5.766, -14.045], [2.001, 6.843, -14.022], [-6.063, 7.363, -14.086], [-10.039, 7.117, -14.029], [-4.045, 5.909, -14.063], [-7.919, 11.208, -13.933], [-2.044, 2.79, -12.12], [-1.966, 8.565, -12.105], [-3.987, 4.318, -12.146], [-7.998, 4.294, -12.051], [-0.038, 4.181, -12.057], [-10.056, 8.49, -12.005], [-5.985, 8.544, -11.965], [-8.024, 9.85, -11.936], [-1.993, 7.124, -10.088], [-2.044, 1.423, -10.065], [-5.984, 7.08, -10.015], [-10.034, 7.076, -10.013], [-3.977, 5.662, -10.064], [-0.026, 5.65, -10.059], [-8.005, 5.674, -10.022], [-8.05, 11.357, -10.002], [-1.998, 8.497, -8.043], [-2.017, 2.824, -8.04], [-6.014, 8.506, -8.023], [-10.044, 8.504, -8.023], [-4.006, 4.248, -8.041], [-0.011, 4.241, -8.037], [-8.02, 4.241, -8.023], [-8.034, 9.907, -8.018], [-8.029, 5.667, -6.022], [-6.022, 7.089, -6.022], [-4.015, 5.667, -6.022], [-2.007, 7.089, -6.022], [4.015, 5.667, -6.022], [-10.037, 7.089, -6.022], [0.0, 5.667, -6.022], [-2.007, 1.422, -6.022], [-6.022, 8.5, -4.015], [-6.022, 2.833, -4.015], [2.007, 2.833, -4.015], [-2.007, 2.833, -4.015], [-8.029, 4.245, -4.015], [-4.015, 4.245, -4.015], [-8.029, 9.911, -4.015], [0.0, 4.245, -4.015], [-8.029, 5.667, -2.007], [-6.022, 7.089, -2.007], [-4.015, 5.667, -2.007], [-2.007, 7.089, -2.007], [4.015, 5.667, -2.007], [-10.037, 7.089, -2.007], [0.0, 5.667, -2.007], [-2.007, 1.422, -2.007], [-6.022, 8.5, 0.0], [-6.022, 2.833, 0.0], [-10.037, 8.5, 0.0], [-2.007, 2.833, 0.0], [-8.029, 4.245, 0.0], [-4.015, 4.245, 0.0], [-8.029, 9.911, 0.0], [0.0, 4.245, 0.0], [-8.029, 5.667, 2.007], [-6.022, 7.089, 2.007], [-4.015, 5.667, 2.007], [-2.007, 7.089, 2.007], [4.015, 5.667, 2.007], [-10.037, 7.089, 2.007], [0.0, 5.667, 2.007], [-2.007, 1.422, 2.007], [-6.022, 8.5, 4.015], [-6.022, 2.833, 4.015], [-10.037, 8.5, 4.015], [-2.007, 2.833, 4.015], [-8.029, 4.245, 4.015], [-4.015, 4.245, 4.015], [-8.029, 9.911, 4.015], [0.0, 4.245, 4.015], [-8.029, 5.667, 6.022], [-6.022, 7.089, 6.022], [-4.015, 5.667, 6.022], [-2.007, 7.089, 6.022], [4.015, 5.667, 6.022], [-10.037, 7.089, 6.022], [0.0, 5.667, 6.022], [-2.007, 1.422, 6.022], [-8.039, 9.905, 8.019], [-8.024, 4.242, 8.021], [-0.018, 4.241, 8.038], [-4.01, 4.246, 8.042], [-6.017, 8.504, 8.02], [-10.05, 8.504, 8.022], [-2.022, 2.823, 8.039], [-2.002, 8.497, 8.041], [-8.069, 11.353, 10.011], [-8.016, 5.683, 10.016], [-0.037, 5.648, 10.065], [-3.974, 5.651, 10.073], [-10.053, 7.072, 10.009], [-5.98, 7.07, 10.007], [-2.058, 1.424, 10.064], [-2.001, 7.128, 10.089], [-8.049, 9.838, 11.93], [-6.002, 8.559, 11.932], [-8.017, 4.315, 12.047], [-0.057, 4.176, 12.062], [-10.079, 8.477, 12.005], [-1.982, 8.59, 12.092], [-3.987, 4.317, 12.168], [-2.045, 2.759, 12.137], [2.054, 6.749, 14.005], [-7.991, 5.805, 14.032], [-10.1, 7.086, 14.024], [-7.859, 11.001, 14.062], [-4.073, 5.949, 14.065], [-0.093, 5.53, 14.112], [-6.108, 7.422, 14.075], [-1.939, 7.183, 14.109], [-6.614, 9.153, 15.922], [-7.716, 4.331, 16.047], [1.278, 2.464, 16.198], [-0.687, 4.372, 16.292], [-1.491, 1.768, 16.282], [-4.754, 5.104, 16.299], [-1.681, 8.253, 16.379], [-7.74, 11.237, 16.825], [-6.634, 6.795, 16.968], [-9.19, 6.232, 17.235], [-3.054, 3.485, 17.229], [1.753, 4.847, 17.237], [-4.171, 7.769, 17.272], [0.143, 6.768, 17.828], [-2.462, 5.929, 17.876], [-8.538, 8.68, 17.747], [-5.719, 9.574, 18.204], [2.833, 6.013, 19.285], [-4.54, 3.914, 19.307], [-10.619, 6.773, 19.317], [-3.109, 8.854, 19.334], [0.828, 3.671, 19.284], [-5.11, 6.496, 19.357], [-7.738, 5.76, 19.365], [-1.718, 2.95, 19.342], [-5.724, 9.527, 20.686], [0.362, 6.745, 20.426], [-8.615, 8.669, 20.359], [-2.615, 5.846, 20.464], [1.881, 4.835, 21.478], [-4.135, 7.687, 21.576], [-7.649, 11.134, 21.587], [-1.585, 8.237, 21.588], [-0.674, 4.355, 21.559], [-6.7, 7.148, 21.649], [-9.161, 6.296, 21.539], [-3.138, 3.462, 21.588], [1.194, 2.441, 22.456], [-4.828, 5.256, 22.493], [-1.475, 1.638, 22.458], [-7.473, 4.464, 22.484], [-10.024, 5.107, 23.787], [-3.998, 2.27, 23.808], [-8.847, 9.976, 23.769], [-2.828, 7.139, 23.831], [0.593, 5.435, 23.75], [-5.424, 8.279, 23.845], [-2.285, 4.646, 23.8], [-8.322, 7.479, 23.797], [1.185, 2.418, 25.112], [-4.833, 5.274, 25.145], [-1.436, 1.63, 25.117], [-7.491, 4.478, 25.144], [-3.138, 3.467, 26.046], [-9.168, 6.291, 26.007], [-0.684, 4.316, 25.964], [-6.7, 7.192, 26.026], [-1.638, 8.311, 26.019], [-7.605, 11.043, 26.032], [1.89, 4.848, 26.014], [-4.145, 7.67, 26.113], [0.294, 6.696, 26.848], [-5.638, 9.578, 27.181], [-2.628, 5.829, 27.254], [-8.65, 8.662, 27.143]]}, "structure_relaxed_in_r2scan": {"lattice_angstrom": [[4.015, 5.667, 0.0], [-12.044, 5.667, 0.0], [5.959, -2.753, 47.718]], "species": ["Ga", "Ga", "Ga", "Ga", "Ga", "Ga", "Ga", "Ga", "Ga", "Ga", "Ga", "Ga", "Pd", "Pd", "Pd", "Pd", "Ga", "Ga", "Ga", "Ga", "Ga", "Ga", "Ga", "Ga", "Pd", "As", "Ga", "Ga", "As", "As", "As", "Ga", "Ga", "Al", "Al", "As", "As", "As", "Al", "Al", "As", "As", "As", "As", "As", "Ga", "Ga", "Ga", "Ga", "Al", "Al", "Al", "Al", "As", "As", "As", "As", "Ga", "As", "Ga", "As", "Ga", "As", "Ga", "As", "Al", "Al", "Al", "Al", "As", "As", "As", "As", "Ga", "As", "Ga", "As", "Ga", "As", "Ga", "As", "Al", "Al", "Al", "Al", "As", "As", "As", "As", "Ga", "As", "Ga", "As", "Ga", "As", "Ga", "As", "Al", "Al", "Al", "Al", "As", "As", "As", "As", "Ga", "As", "Ga", "As", "Ga", "As", "Ga", "As", "As", "As", "As", "As", "Al", "Al", "Al", "Al", "Ga", "Ga", "Ga", "Ga", "As", "As", "As", "As", "As", "Al", "As", "As", "Al", "Al", "As", "Al", "As", "Ga", "As", "Ga", "Ga", "Ga", "As", "As", "Pd", "Ga", "Ga", "Ga", "Ga", "Ga", "Ga", "Ga", "Ga", "Pd", "Pd", "Pd", "Pd", "Ga", "Ga", "Ga", "Ga", "Ga", "Ga", "Ga", "Ga", "Ga", "Ga", "Ga", "Ga", "Ga", "Ga", "Ga", "Ga", "Pd", "Pd", "Ga", "Ga", "Ga", "Ga", "Pd", "Pd", "Ga", "Ga", "Ga", "Ga", "Ga", "Ga", "Ga", "Ga", "Ga", "Ga", "Ga", "Ga", "Ga", "Ga", "Ga", "Ga", "Pd", "Pd", "Ga", "Ga", "Ga", "Ga", "Pd", "Pd", "Ga", "Ga", "Ga", "Ga"], "cartesian_positions_angstrom": [[-1.648, 2.856, -19.379], [-4.455, 3.847, -19.371], [0.929, 3.578, -19.344], [-3.036, 8.816, -19.444], [-5.027, 6.414, -19.435], [-7.682, 5.704, -19.45], [2.903, 5.938, -19.317], [-10.58, 6.662, -19.396], [-5.697, 9.432, -18.32], [-8.443, 8.528, -17.755], [-2.313, 5.817, -17.915], [0.239, 6.659, -17.827], [-4.026, 7.679, -17.392], [1.894, 4.743, -17.284], [-2.999, 3.406, -17.276], [-9.215, 6.08, -17.333], [-6.591, 6.636, -17.046], [-1.639, 8.187, -16.396], [-7.679, 11.034, -16.608], [-1.441, 1.663, -16.318], [1.359, 2.333, -16.267], [-0.555, 4.287, -16.361], [-4.654, 5.066, -16.372], [-7.798, 4.224, -16.07], [-6.352, 8.94, -15.985], [-1.914, 7.142, -14.109], [-0.062, 5.502, -14.114], [-7.992, 5.758, -14.037], [2.041, 6.815, -13.976], [-6.077, 7.343, -14.05], [-10.046, 7.136, -13.998], [-4.046, 5.897, -14.066], [-7.88, 11.154, -13.949], [-2.03, 2.781, -12.114], [-1.964, 8.556, -12.09], [-3.981, 4.309, -12.143], [-7.992, 4.295, -12.034], [-0.032, 4.184, -12.042], [-10.046, 8.502, -11.988], [-5.98, 8.546, -11.944], [-8.012, 9.857, -11.912], [-1.989, 7.116, -10.08], [-2.041, 1.425, -10.057], [-5.973, 7.07, -10.006], [-10.027, 7.079, -10.004], [-3.97, 5.654, -10.067], [-0.02, 5.651, -10.056], [-8.002, 5.685, -10.015], [-8.046, 11.371, -9.997], [-1.995, 8.496, -8.042], [-2.016, 2.825, -8.037], [-6.01, 8.505, -8.021], [-10.04, 8.509, -8.018], [-4.005, 4.252, -8.04], [-0.011, 4.246, -8.034], [-8.015, 4.247, -8.024], [-8.027, 9.915, -8.019], [-8.029, 5.667, -6.022], [-6.022, 7.089, -6.022], [-4.015, 5.667, -6.022], [-2.007, 7.089, -6.022], [4.015, 5.667, -6.022], [-10.037, 7.089, -6.022], [0.0, 5.667, -6.022], [-2.007, 1.422, -6.022], [-6.022, 8.5, -4.015], [-6.022, 2.833, -4.015], [2.007, 2.833, -4.015], [-2.007, 2.833, -4.015], [-8.029, 4.245, -4.015], [-4.015, 4.245, -4.015], [-8.029, 9.911, -4.015], [0.0, 4.245, -4.015], [-8.029, 5.667, -2.007], [-6.022, 7.089, -2.007], [-4.015, 5.667, -2.007], [-2.007, 7.089, -2.007], [4.015, 5.667, -2.007], [-10.037, 7.089, -2.007], [0.0, 5.667, -2.007], [-2.007, 1.422, -2.007], [-6.022, 8.5, 0.0], [-6.022, 2.833, 0.0], [-10.037, 8.5, 0.0], [-2.007, 2.833, 0.0], [-8.029, 4.245, 0.0], [-4.015, 4.245, 0.0], [-8.029, 9.911, 0.0], [0.0, 4.245, 0.0], [-8.029, 5.667, 2.007], [-6.022, 7.089, 2.007], [-4.015, 5.667, 2.007], [-2.007, 7.089, 2.007], [4.015, 5.667, 2.007], [-10.037, 7.089, 2.007], [0.0, 5.667, 2.007], [-2.007, 1.422, 2.007], [-6.022, 8.5, 4.015], [-6.022, 2.833, 4.015], [-10.037, 8.5, 4.015], [-2.007, 2.833, 4.015], [-8.029, 4.245, 4.015], [-4.015, 4.245, 4.015], [-8.029, 9.911, 4.015], [0.0, 4.245, 4.015], [-8.029, 5.667, 6.022], [-6.022, 7.089, 6.022], [-4.015, 5.667, 6.022], [-2.007, 7.089, 6.022], [4.015, 5.667, 6.022], [-10.037, 7.089, 6.022], [0.0, 5.667, 6.022], [-2.007, 1.422, 6.022], [-8.031, 9.915, 8.019], [-8.018, 4.247, 8.02], [-0.015, 4.246, 8.033], [-4.006, 4.251, 8.04], [-6.012, 8.506, 8.018], [-10.044, 8.51, 8.016], [-2.019, 2.824, 8.036], [-1.998, 8.496, 8.04], [-8.057, 11.368, 9.999], [-8.01, 5.689, 10.006], [-0.029, 5.648, 10.056], [-3.967, 5.644, 10.072], [-10.039, 7.076, 9.995], [-5.971, 7.058, 9.992], [-2.051, 1.423, 10.054], [-1.995, 7.116, 10.077], [-8.024, 9.849, 11.9], [-5.991, 8.549, 11.911], [-8.007, 4.305, 12.024], [-0.047, 4.177, 12.04], [-10.058, 8.495, 11.98], [-1.977, 8.573, 12.073], [-3.98, 4.302, 12.158], [-2.028, 2.75, 12.129], [2.1, 6.72, 13.95], [-8.006, 5.788, 14.013], [-10.092, 7.11, 13.975], [-7.801, 10.972, 14.052], [-4.068, 5.93, 14.061], [-0.064, 5.524, 14.094], [-6.111, 7.395, 14.041], [-1.926, 7.157, 14.086], [-6.601, 9.123, 15.87], [-7.767, 4.35, 16.077], [1.324, 2.426, 16.186], [-0.634, 4.338, 16.337], [-1.51, 1.744, 16.244], [-4.775, 5.142, 16.364], [-1.687, 8.235, 16.347], [-7.729, 11.214, 16.793], [-6.636, 6.809, 17.005], [-9.222, 6.2, 17.294], [-3.058, 3.497, 17.191], [1.791, 4.833, 17.239], [-4.108, 7.78, 17.304], [0.164, 6.757, 17.781], [-2.4, 5.911, 17.857], [-8.525, 8.647, 17.721], [-5.751, 9.527, 18.186], [2.82, 6.042, 19.272], [-4.528, 3.935, 19.289], [-10.644, 6.752, 19.345], [-3.115, 8.912, 19.375], [0.844, 3.644, 19.295], [-5.089, 6.507, 19.369], [-7.728, 5.795, 19.396], [-1.738, 2.941, 19.316], [-5.793, 9.526, 20.669], [0.29, 6.748, 20.385], [-8.607, 8.68, 20.353], [-2.579, 5.865, 20.455], [1.859, 4.868, 21.505], [-4.144, 7.706, 21.62], [-7.674, 11.196, 21.617], [-1.602, 8.289, 21.617], [-0.674, 4.276, 21.559], [-6.689, 7.089, 21.695], [-9.166, 6.295, 21.576], [-3.156, 3.477, 21.581], [1.205, 2.458, 22.479], [-4.827, 5.273, 22.516], [-1.488, 1.656, 22.494], [-7.47, 4.465, 22.492], [-9.998, 5.08, 23.812], [-3.984, 2.249, 23.824], [-8.853, 9.99, 23.775], [-2.834, 7.158, 23.86], [0.547, 5.429, 23.757], [-5.477, 8.26, 23.88], [-2.323, 4.67, 23.814], [-8.348, 7.5, 23.825], [1.2, 2.434, 25.12], [-4.824, 5.285, 25.159], [-1.441, 1.629, 25.145], [-7.501, 4.486, 25.148], [-3.135, 3.465, 26.05], [-9.164, 6.307, 26.048], [-0.66, 4.246, 25.96], [-6.688, 7.122, 26.094], [-1.658, 8.375, 26.05], [-7.608, 11.11, 26.024], [1.894, 4.868, 26.012], [-4.158, 7.689, 26.122], [0.237, 6.694, 26.917], [-5.695, 9.583, 27.273], [-2.596, 5.832, 27.315], [-8.59, 8.695, 27.202]]}}], "notes_on_the_results": {"notes": ["the search could add or remove atoms at the chemical potentials given, as if from a reservoir, and the interface energy includes what that gained; had the two crystals been their only source, with pure elements left over or the alloy's proportions shifted, the same cells would give 0.85 J/m², or less if those elements reacted in turn"]}, "run_times": ["structure search with the learned potential PET-MAD, 2 runs (210 to 233 atoms): 501 to 788 s each on 16 vCPUs (Intel Xeon).", "r²SCAN relaxation in our DFT code, 2 runs (210 to 233 atoms): 231 to 284 s each on 60 vCPUs (AMD EPYC, Intel Xeon).", "r²SCAN single point in our DFT code (233 atoms): 475 s on 60 vCPUs (AMD EPYC).", "r²SCAN single point in our DFT code (210 atoms): 137 s on 60 vCPUs (AMD EPYC)."]}